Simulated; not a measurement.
{"formula": "MgMoO4", "space_group": "I4_1/amd", "property": "phonon spectrum", "method": {"name": "harmonic phonons by finite displacements in r²SCAN", "program": "Our DFT code for the forces and phonopy 4.13 for the interpolation, with our own scripts for the force constants and sums", "known_error": "In our tests of r²SCAN, 11 of 136 crystals with a measured structure had an imaginary mode, and in 7 crystals whose lowest mode was at 20i to 73i cm⁻¹, VASP's lay within 9 cm⁻¹ of it."}, "notes": ["The force constants are from frozen waves at 7 distinct wavevectors, on a superlattice that is at least 13 Å across.", "The LO–TO splitting is from Born charges and ε∞ found by perturbation theory in our DFT code with r²SCAN.", "The optical frequencies at Γ are without the shift of the longitudinal modes.", "The zone's boundary is listed only where a wave doubles the cell.", "The dispersion's lines are in the reciprocal axes of the conventional cell, and run from Γ up to the wave that doubles the primitive cell. A point with * is interpolated, which is least sure for the lowest branches, and can make a real mode imaginary. At ζ = 0 the longitudinal modes have their shift for that direction. A mode with * that lies below the lowest calculated one may be the interpolation's own error.", "A negative frequency is an imaginary one.", "Wavevectors q are in the reciprocal axes of the conventional cell.", "The remaining notes are on the crystal's structure and ground state.", "In a wide-gap oxide of Ti, V, Nb, Ta, Mo or W, the gap in r²SCAN is typically 0 to 15% below the measured edge of absorption, by our tests."], "caution": "Some of these results are doubtful; see the notes after them.", "structure": {"origin_choice": 2, "cell": {"a": 6.725, "c": 6.638}, "sites": [["Mg", "4a", 0, 0.75, 0.125], ["Mo", "4b", 0, 0.25, 0.375], ["O", "16h", 0, 0.0402, 0.2152]], "relaxed_in": "r²SCAN", "starting_structure": "a guess, made by putting other elements into a known structure and scaling its cell"}, "values": {"has_imaginary_modes": true, "most_imaginary_frequency_cm-1": -68, "most_imaginary_at": "q = (1/2, 1/2, 0)", "highest_frequency_cm-1": 973, "optical_frequencies_at_gamma_cm-1": [-46, -21, -21, 93, 112, 119, 119, 175, 179, 179, 204, 277, 286, 287, 287, 317, 317, 338, 339, 339, 371, 379, 379, 380, 429, 825, 855, 855, 857, 890, 890, 956, 964], "highest_longitudinal_frequency_at_gamma_cm-1": 973, "frequencies_at_zone_boundary_cm-1": {"q = (1/2, 1/2, 0)": [-68, -68, 95, 95, 147, 147, 152, 152, 172, 172, 174, 174, 211, 211, 265, 265, 281, 281, 302, 302, 312, 312, 358, 358, 367, 367, 421, 421, 845, 845, 872, 872, 943, 943, 963, 963], "q = (1/2, 0, 1/2)": [40, 54, 71, 79, 118, 121, 129, 132, 157, 176, 187, 206, 211, 214, 257, 263, 282, 296, 307, 317, 330, 332, 354, 362, 366, 386, 400, 438, 839, 847, 858, 876, 887, 954, 961, 973], "q = (0, 0, 1)": [79, 79, 96, 96, 101, 101, 133, 133, 169, 169, 180, 180, 218, 218, 269, 269, 305, 305, 310, 310, 335, 335, 335, 335, 363, 363, 402, 402, 842, 842, 904, 904, 926, 926, 951, 951]}, "dispersion_cm-1": {"(ζ, 0, 0)": {"ζ = 0": [-46, -21, -21, 0, 0, 0, 93, 112, 119, 119, 175, 179, 183, 204, 277, 286, 287, 302, 317, 338, 339, 339, 371, 379, 379, 379, 380, 429, 825, 855, 857, 890, 890, 956, 964, 973], "ζ = 1/4*": [-64, 29, 34, 35, 47, 87, 112, 122, 132, 143, 172, 173, 194, 211, 261, 281, 291, 313, 315, 316, 338, 338, 360, 367, 367, 375, 392, 438, 833, 853, 857, 892, 895, 957, 963, 969], "ζ = 1/2": [-36, 50, 59, 66, 75, 125, 134, 141, 166, 168, 176, 187, 200, 220, 256, 274, 277, 297, 314, 314, 327, 329, 344, 358, 360, 367, 397, 440, 848, 854, 854, 897, 908, 956, 958, 960], "ζ = 1": [79, 79, 96, 96, 101, 101, 133, 133, 169, 169, 180, 180, 218, 218, 269, 269, 305, 305, 310, 310, 335, 335, 335, 335, 363, 363, 402, 402, 842, 842, 904, 904, 926, 926, 951, 951]}, "(ζ, ζ, 0)": {"ζ = 0": [-46, -21, -21, 0, 0, 0, 93, 112, 119, 119, 175, 179, 183, 204, 277, 286, 287, 302, 317, 338, 339, 339, 371, 379, 379, 379, 380, 429, 825, 855, 857, 890, 890, 956, 964, 973], "ζ = 1/4*": [-76, -40, 48, 79, 103, 109, 110, 140, 144, 151, 168, 175, 188, 220, 258, 276, 293, 294, 304, 326, 333, 335, 346, 365, 366, 386, 395, 432, 836, 856, 857, 883, 911, 959, 961, 967], "ζ = 7/24*": [-77, -45, 57, 93, 111, 114, 123, 146, 151, 161, 167, 175, 187, 223, 258, 273, 289, 296, 297, 320, 331, 340, 340, 363, 363, 384, 400, 432, 838, 854, 859, 881, 916, 959, 959, 966], "ζ = 1/2": [-68, -68, 95, 95, 147, 147, 152, 152, 172, 172, 174, 174, 211, 211, 265, 265, 281, 281, 302, 302, 312, 312, 358, 358, 367, 367, 421, 421, 845, 845, 872, 872, 943, 943, 963, 963]}, "(0, 0, ζ)": {"ζ = 0": [-21, -21, 0, 0, 0, 93, 112, 119, 119, 175, 179, 179, 204, 277, 283, 286, 287, 287, 317, 317, 339, 339, 348, 371, 379, 379, 380, 429, 825, 855, 855, 890, 890, 956, 959, 964], "ζ = 1/6*": [-33, -33, 43, 45, 45, 93, 114, 114, 119, 171, 188, 188, 206, 265, 285, 285, 287, 296, 316, 316, 339, 339, 344, 369, 377, 377, 383, 429, 825, 856, 856, 889, 889, 955, 956, 967], "ζ = 1/2": [6, 6, 84, 84, 90, 102, 125, 125, 152, 159, 209, 209, 216, 217, 281, 281, 288, 307, 307, 319, 338, 338, 341, 350, 367, 367, 391, 421, 842, 857, 857, 889, 889, 948, 955, 970], "ζ = 1": [79, 79, 96, 96, 101, 101, 133, 133, 169, 169, 180, 180, 218, 218, 269, 269, 305, 305, 310, 310, 335, 335, 335, 335, 363, 363, 402, 402, 842, 842, 904, 904, 926, 926, 951, 951]}}, "density_of_states": {"bin_width_cm-1": 50, "percent_of_modes": [3, 7, 10, 13, 5, 11, 13, 11, 4, 0, 0, 0, 0, 0, 0, 0, 4, 8, 2, 8], "percent_imaginary": 1.9}, "mean_frequency_cm-1": null, "zero_point_energy_meV_per_atom": null, "vibrational_entropy_J_per_K_mol_atoms": null, "isochoric_heat_capacity_J_per_K_mol_atoms": null}, "ground_state": {"method": "r²SCAN", "program": "our DFT code", "energy_above_hull_meV_per_atom": 88, "magnetic_order": "none"}, "notes_on_the_results": {"notes": ["There are imaginary modes at 3 of the 7 wavevectors that were calculated. The lowest calculated mode is 68i cm⁻¹ at q = (1/2, 1/2, 0). It has 42% of its kinetic energy on Mg, 37% on O and 21% on Mo. Mg moves furthest. So the crystal would distort at 0 K, unless zero-point motion prevents it. Heat can make such a structure stable, which harmonic phonons can't show.", "The sums over the modes don't count as values, since they need every mode to be real. With every imaginary mode, which is 1.9% of all, taken as a real one of the same size, the sums over the zone give a mean frequency of 382 cm⁻¹, a zero-point energy of 71.0 meV per atom, and at 298 K an entropy of 22.2 and a heat capacity of 18.5 J/(K·mol of atoms). The lowest gap in the spectrum runs from 441 to 825 cm⁻¹.", "The remaining notes are on the crystal's structure and ground state.", "The crystal lies 88 meV per atom above another structure of this formula, a measured one (COD 2300504) in space group C2/m."]}, "run_times": {"this_property": ["Our DFT code, r²SCAN single point, 29 runs: from 7 s (12 atoms, 4×4×4 k-mesh) to 21 s (24 atoms, 32 k-points) on 4 vCPUs (AMD EPYC), summing to 7.2 min.", "Our DFT code, r²SCAN single point, 12 runs (48 atoms, 16 k-points): 11 to 24 s each on 16 vCPUs (AMD EPYC), summing to 3.2 min.", "Our DFT code, r²SCAN DFPT permittivity and Born charges with their ground state (12 atoms, 4×4×4 k-mesh, further k-points of its own for the field's response): 10 s on 4 vCPUs (AMD EPYC).", "phonopy, phonon spectrum and thermal properties from given force constants (12 atoms): 3 s on 4 vCPUs (AMD EPYC).", "phonopy, phonon density of states from given force constants (12 atoms): 2 s on 4 vCPUs (AMD EPYC).", "phonopy, phonon dispersion from given force constants (12 atoms): 2 s on 4 vCPUs (AMD EPYC).", "Together these used 82 vCPU-minutes."]}}